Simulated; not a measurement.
{"formula": "CuNiSbS3", "space_group": "P2_12_12_1", "property": "self-trapping of a carrier as a small polaron", "of": {"carrier": "hole"}, "method": {"name": "r²SCAN supercell at one k-point, searched from several distortions in PBEsol, with the carrier's self-interaction avoided by taking its energy from an orbital of the distorted, neutral cell and its forces from a run with a twentieth of it", "program": "VASP 6.6.1, with our DFT code for the permittivities", "known_error": "In 34 cases in oxides and halides, of which only three were free holes, it agreed with measurement on whether a carrier traps itself."}, "notes": ["Only a few of the crystal's bonds and sites were distorted, so a trap elsewhere isn't ruled out.", "The values leave out spin–orbit coupling.", "The remaining notes are on the crystal's structure and ground state.", "r²SCAN puts Cu's and Ag's filled d levels too high, so such a compound's gap is typically 0.6 to 1.1 eV too narrow, and can close."], "structure": {"cell": {"a": 4.907, "b": 7.44, "c": 12.326}, "sites": [["Cu", "4a", 0.0201, 0.1209, 0.4366], ["Ni", "4a", 0.0081, 0.6291, 0.7488], ["Sb", "4a", 0.0458, 0.1275, 0.1331], ["S", "4a", 0.2146, 0.1253, 0.9094], ["S", "4a", 0.223, 0.6296, 0.9075], ["S", "4a", 0.2191, 0.3768, 0.7045]], "relaxed_in": "r²SCAN", "starting_structure": "a calculated one from the Materials Project"}, "values": {"trapping_energy_eV": 0.0}, "ground_state": {"method": "r²SCAN", "program": "our DFT code", "energy_above_hull_meV_per_atom": 0, "magnetic_order": "none"}, "notes_on_the_results": {"notes": ["The supercell has 96 atoms, and its images lie 12.3 Å apart. In that cell, at one mean-value k-point, away from Γ, VASP relaxed nine starting distortions with PBEsol, in which none bound the hole, and then the likeliest of them with r²SCAN. In r²SCAN, at that k-point, the undistorted cell's highest filled orbital is 35% on Ni, 29% on Cu, 28% on S and 9% on Sb, counting only what lies within spheres about the atoms.", "No self-trapped hole was found. From the likeliest starting structure it spread too far to count as localised in both functionals, even when the forces that it exerts on the atoms were artificially increased. So the trapping energy is given as 0. A large polaron, wider than the cell, isn't ruled out.", "A starting distortion around a single atom was calculated for Cu, Ni, S and Sb. A lower state may have been missed, since the starting structures covered two of the three sites of S. The ions of Ni are kept low-spin, and the method hasn't been tested on them."]}, "run_times": {"this_property": ["Our DFT code, r²SCAN single point (24 atoms, 24 k-points): 29 s on 4 vCPUs (AMD EPYC).", "Our DFT code, r²SCAN DFPT permittivity and Born charges with their ground state (24 atoms, 30 k-points): 20 min on 16 vCPUs (AMD EPYC).", "Our DFT code, r²SCAN DFPT Γ-point phonons with their ground state (24 atoms, 30 k-points): 3.2 h on 16 vCPUs (AMD EPYC)."]}}